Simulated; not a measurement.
{"formula": "In6GaSn", "space_group": "P-1", "property": "optical response and colour of a metal", "method": {"name": "r²SCAN", "program": "dft", "known_error": "In our tests on 21 metals, its reflectance near 633 nm missed the measured one by 4 percentage points in the median, but by 19 to 28 in copper, TiN and AuAl₂, and in an earlier test by 38 in VN."}, "notes": ["The spectrum is that of independent particles, without local fields or spin–orbit coupling. The free electrons' damping isn't calculated, but taken as 0.1 eV. The transitions between bands are smeared by 0.1 eV, and their lifetimes, which would smooth peaks and dips, are left out.", "A reflectance is a flat surface's at normal incidence, and the colour is that of its mirror reflection in daylight. They and ε are means over polarisations. The film is free-standing and has that mean ε, and the sunlight is AM1.5G. The sphere is far smaller than the wavelength, and a value for a range is a mean over photon energy.", "The lowest plasmon is taken as the first energy at which ε₁ rises through zero with an ε₂ under 2, or under 5 if that zero is sharp. The strongest peak of energy loss can lie far higher. Over 8 eV ε₁ often grazes zero, so the plasmon can be many eV wide, and another zero could have counted. Its energy hasn't been tested against measurement.", "The remaining notes are on the crystal's structure and ground state.", "r²SCAN puts grey tin, the reference for Sn, about 0.1 eV per atom too far below white tin, the metal (against the real difference in Mehl et al., arXiv:2010.07168). So a metal's formation energy can be about 0.1 eV too high for each Sn atom, as our fit to measured intermetallics also finds, with a wide scatter. That changes its energy above the hull only where elemental Sn is a competing phase."], "structure": {"cell": {"a": 4.433, "b": 5.45, "c": 8.804, "alpha": 98.77, "beta": 93.87, "gamma": 98.04}, "sites": [["In", "2i", 0.2391, 0.506, 0.8808], ["In", "2i", 0.2547, 0.4972, 0.3729], ["In", "2i", 0.5015, 1.0076, 0.7669], ["Ga", "1a", 0, 0, 0], ["Sn", "1b", 0, 0, 0.5]], "relaxed_in": "r²SCAN", "starting_structure": "a calculated one from the Alexandria database"}, "values": {"unscreened_plasma_energy_of_free_electrons_eV": 8.87, "least_unscreened_plasma_energy_over_polarisations_eV": 8.35, "polarisation_of_plasmon_and_onset": "in the direction in which the crystal conducts best", "lowest_plasmon_eV": 11.66, "interband_onset_eV": null, "reflectance_percent": {"450 nm": 86, "550 nm": 85, "633 nm": 84, "650 nm": 83}, "permittivity_at_633_nm": {"ε1": -37, "ε2": 28}, "interband_ε2": {"0.5 eV": 98, "0.75 eV": 36, "1 eV": 27, "1.25 eV": 24, "1.5 eV": 34, "2 eV": 25, "3 eV": 6.2, "5 eV": 1.2}, "plasmonic_quality_−ε1/ε2_at_633_nm": 1.3, "colour_CIELAB": {"L*": 94, "a*": 0, "b*": -1, "C*": 1}, "sunlight_absorbed_by_an_opaque_piece_percent": 14, "daylight_through_a_10_nm_film_percent": 12, "width_of_hyperbolic_range_eV": 0.0, "absorption_of_a_small_sphere_in_water_um2_per_um3": {"400 to 700 nm": 4.9, "700 to 1350 nm": 1.7}, "mean_interband_ε2_from_800_to_2500_nm": 36}, "ground_state": {"method": "r²SCAN", "program": "dft", "energy_above_hull_meV_per_atom": 57, "magnetic_order": "none"}, "notes_on_the_results": {"notes": ["The free electrons' plasma energy is 8.87 eV (9.3 at 50° from b, 8.9 at 39° from a and 8.3 at 40° from b). The plasmon is given for light polarised in the direction in which the crystal conducts best. With the transitions between bands, the lowest plasmon lies at 11.66 eV, where that polarisation's ε₁ rises through zero and ε₂, with the free electrons' part, is 0.20.", "Up to 8 eV, the mean ε₂ of the transitions between bands has a local peak of 37 at 1.6 eV. For light polarised in the direction in which the crystal conducts best, the ε₂ of the transitions between bands is already over 1 at 0.3 eV, the lowest energy that is looked at, so no onset is given. A clear window, in which it stays under 1 just above the plasmon, is looked for only where the plasmon lies under 5 eV.", "At 633 nm, depending on the polarisation, the reflectance runs from 82 to 86%, a contrast of 3 points by the unrounded values.", "The absorption of a small sphere of it in water has no strong, clear peak between 0.5 and 5 eV, but rises to 100 μm² per μm³ by 5 eV. The sphere's plasmon needs ε₁ near −3.5 and a small ε₂."]}, "run_times": {"this_property": ["r²SCAN single point with independent-particle optics (8 atoms, 320 k-points, 114 bands, k·p interpolation between the k-points): 1.7 min on 16 vCPUs (AMD EPYC)."]}}